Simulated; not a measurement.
{"series": "surface segregation, as the cover changes (dopant: Sb; crystal: Si; face: (001)-2×1)", "what_changes": "the cover", "about": "These values are gathered from the members' own records, and the series may have further members that aren't given here. A pair of members is compared in the methods that have both. The methods disagree on it if two put it in opposite orders, each by more than any stated margin, and it's otherwise too close to tell if one is within that margin. Signs are counted likewise. A percentage is null where the mean size is within the margin. Agreement between methods doesn't show that they're right.", "quantities": [{"quantity": "the segregation energy from a deep layer to the lowest site in the outermost layer of the atoms that it replaces, with any cover left in place, in eV", "methods_and_checks": ["Plane-wave PAW DFT on slabs in the DFT code, with no zero-point terms. The structures were relaxed with r²SCAN+rVV10, and any other method is a single point on those. This sort of step missed our check against measurements. Against 6 measured segregation enthalpies on Si(001) and Ge(001), r²SCAN+rVV10 was off by 0.29 eV on average (53% of their mean size), and too low in 4. On the same structures the error was 0.30 eV (53%) in HSE06-D3(BJ), 0.26 eV (47%) in rev-vdW-DF2, 0.28 eV (51%) in RPBE. Of 9 differences over 0.3 eV between those cases, r²SCAN+rVV10 had the right sign in 8, and was off by 0.39 eV (72%) on average. The references are all one laboratory's, from growth that may not have reached equilibrium, and no compound was checked. RPBE has no dispersion term, so can put a state that dispersion binds, as it does a large adsorbed molecule, far too high. The methods' agreement is therefore also counted without it. "], "members": [{"member": "Br", "note": "On a finer k-mesh, r²SCAN+rVV10 gives 0.04 eV. The program warned of one of its states in HSE06-D3(BJ).", "r²SCAN+rVV10": -0.03, "HSE06-D3(BJ)": 0.04, "rev-vdW-DF2": -0.09, "RPBE": -0.15}, {"member": "Cl", "note": "The program warned of one of its states in HSE06-D3(BJ).", "r²SCAN+rVV10": 0.28, "HSE06-D3(BJ)": 0.35, "rev-vdW-DF2": 0.21, "RPBE": 0.16}, {"member": "none", "note": "Its own record lists a doubt. Its deep reference's carrier lies at the surface, so the value depends on that depth. The program warned of one of its states in HSE06-D3(BJ).", "r²SCAN+rVV10": -1.69, "HSE06-D3(BJ)": -1.58, "rev-vdW-DF2": -1.56, "RPBE": -1.61}], "agreement": {"margin": 0.03, "all methods but RPBE": {"on_each_member's_sign": {"agree": 2, "disagree": 1}, "on_each_pair's_order": {"agree": 3, "disagree": 0}}, "all methods": {"on_each_member's_sign": {"agree": 2, "disagree": 1}, "on_each_pair's_order": {"agree": 3, "disagree": 0}}, "HSE06-D3(BJ) against r²SCAN+rVV10": {"on_each_member's_sign": {"agree": 2, "disagree": 0, "too_close_to_tell": 1}, "on_each_pair's_order": {"agree": 3, "disagree": 0}, "mean_difference": 0.0833, "mean_absolute_difference_as_percent_of_the_mean_size": 12.5, "mean_absolute_difference_in_changes_between_members_as_percent_of_their_mean_size": 2.0}, "rev-vdW-DF2 against r²SCAN+rVV10": {"on_each_member's_sign": {"agree": 2, "disagree": 0, "too_close_to_tell": 1}, "on_each_pair's_order": {"agree": 3, "disagree": 0}, "mean_difference": 0.0, "mean_absolute_difference_as_percent_of_the_mean_size": 13.0, "mean_absolute_difference_in_changes_between_members_as_percent_of_their_mean_size": 10.2}, "RPBE against r²SCAN+rVV10": {"on_each_member's_sign": {"agree": 2, "disagree": 0, "too_close_to_tell": 1}, "on_each_pair's_order": {"agree": 3, "disagree": 0}, "mean_difference": -0.0533, "mean_absolute_difference_as_percent_of_the_mean_size": 16.0, "mean_absolute_difference_in_changes_between_members_as_percent_of_their_mean_size": 10.2}}}, {"quantity": "the segregation energy from a deep layer to the lowest site in the second outermost layer of the atoms that it replaces, with any cover left in place, in eV", "methods_and_checks": ["Plane-wave PAW DFT on slabs in the DFT code, with no zero-point terms. The structures were relaxed with r²SCAN+rVV10, and any other method is a single point on those. This sort of step missed our check against measurements. Against 6 measured segregation enthalpies on Si(001) and Ge(001), r²SCAN+rVV10 was off by 0.29 eV on average (53% of their mean size), and too low in 4. On the same structures the error was 0.30 eV (53%) in HSE06-D3(BJ), 0.26 eV (47%) in rev-vdW-DF2, 0.28 eV (51%) in RPBE. Of 9 differences over 0.3 eV between those cases, r²SCAN+rVV10 had the right sign in 8, and was off by 0.39 eV (72%) on average. The references are all one laboratory's, from growth that may not have reached equilibrium, and no compound was checked. RPBE has no dispersion term, so can put a state that dispersion binds, as it does a large adsorbed molecule, far too high. The methods' agreement is therefore also counted without it. "], "members": [{"member": "Br", "note": "On a finer k-mesh, r²SCAN+rVV10 gives -0.1 eV. The program warned of one of its states in HSE06-D3(BJ).", "r²SCAN+rVV10": -0.07, "HSE06-D3(BJ)": -0.04, "rev-vdW-DF2": -0.07, "RPBE": -0.03}, {"member": "Cl", "note": "The program warned of one of its states in HSE06-D3(BJ).", "r²SCAN+rVV10": -0.08, "HSE06-D3(BJ)": -0.04, "rev-vdW-DF2": -0.07, "RPBE": -0.03}, {"member": "none", "note": "Its own record lists a doubt. Its deep reference's carrier lies at the surface, so the value depends on that depth. The program warned of one of its states in HSE06-D3(BJ).", "r²SCAN+rVV10": -0.48, "HSE06-D3(BJ)": -0.48, "rev-vdW-DF2": -0.43, "RPBE": -0.46}], "agreement": {"margin": 0.03, "all methods but RPBE": {"on_each_member's_sign": {"agree": 3, "disagree": 0}, "on_each_pair's_order": {"agree": 2, "disagree": 0, "too_close_to_tell": 1}}, "all methods": {"on_each_member's_sign": {"agree": 1, "disagree": 0, "too_close_to_tell": 2}, "on_each_pair's_order": {"agree": 2, "disagree": 0, "too_close_to_tell": 1}}, "HSE06-D3(BJ) against r²SCAN+rVV10": {"on_each_member's_sign": {"agree": 3, "disagree": 0}, "on_each_pair's_order": {"agree": 2, "disagree": 0, "too_close_to_tell": 1}, "mean_difference": 0.0233, "mean_absolute_difference_as_percent_of_the_mean_size": 11.1, "mean_absolute_difference_in_changes_between_members_as_percent_of_their_mean_size": 9.8}, "rev-vdW-DF2 against r²SCAN+rVV10": {"on_each_member's_sign": {"agree": 3, "disagree": 0}, "on_each_pair's_order": {"agree": 2, "disagree": 0, "too_close_to_tell": 1}, "mean_difference": 0.02, "mean_absolute_difference_as_percent_of_the_mean_size": 9.5, "mean_absolute_difference_in_changes_between_members_as_percent_of_their_mean_size": 12.2}, "RPBE against r²SCAN+rVV10": {"on_each_member's_sign": {"agree": 1, "disagree": 0, "too_close_to_tell": 2}, "on_each_pair's_order": {"agree": 2, "disagree": 0, "too_close_to_tell": 1}, "mean_difference": 0.0367, "mean_absolute_difference_as_percent_of_the_mean_size": 17.5, "mean_absolute_difference_in_changes_between_members_as_percent_of_their_mean_size": 7.3}}}, {"quantity": "the segregation energy from a deep layer to a bare top site, whose covering atom goes to the gas as half a molecule, in eV", "methods_and_checks": ["Plane-wave PAW DFT on slabs in the DFT code, with no zero-point terms. The structures were relaxed with r²SCAN+rVV10, and any other method is a single point on those. This sort of step missed our check against measurements. Against 6 measured segregation enthalpies on Si(001) and Ge(001), r²SCAN+rVV10 was off by 0.29 eV on average (53% of their mean size), and too low in 4. On the same structures the error was 0.30 eV (53%) in HSE06-D3(BJ), 0.26 eV (47%) in rev-vdW-DF2, 0.28 eV (51%) in RPBE. Of 9 differences over 0.3 eV between those cases, r²SCAN+rVV10 had the right sign in 8, and was off by 0.39 eV (72%) on average. The references are all one laboratory's, from growth that may not have reached equilibrium, and no compound was checked. RPBE has no dispersion term, so can put a state that dispersion binds, as it does a large adsorbed molecule, far too high. The methods' agreement is therefore also counted without it. "], "members": [{"member": "Br", "note": "On a finer k-mesh, r²SCAN+rVV10 gives 0.1 eV. The program warned of one of its states in HSE06-D3(BJ).", "r²SCAN+rVV10": 0.03, "HSE06-D3(BJ)": 0.08, "rev-vdW-DF2": -0.09, "RPBE": -0.46}, {"member": "Cl", "note": "The program warned of one of its states in HSE06-D3(BJ).", "r²SCAN+rVV10": 0.46, "HSE06-D3(BJ)": 0.45, "rev-vdW-DF2": 0.33, "RPBE": 0.06}], "agreement": {"margin": 0.03, "all methods but RPBE": {"on_each_member's_sign": {"agree": 1, "disagree": 1}, "on_each_pair's_order": {"agree": 1, "disagree": 0}}, "all methods": {"on_each_member's_sign": {"agree": 1, "disagree": 1}, "on_each_pair's_order": {"agree": 1, "disagree": 0}}, "HSE06-D3(BJ) against r²SCAN+rVV10": {"on_each_member's_sign": {"agree": 1, "disagree": 0, "too_close_to_tell": 1}, "on_each_pair's_order": {"agree": 1, "disagree": 0}, "mean_difference": 0.02, "mean_absolute_difference_as_percent_of_the_mean_size": 12.2, "mean_absolute_difference_in_changes_between_members_as_percent_of_their_mean_size": 14.0}, "rev-vdW-DF2 against r²SCAN+rVV10": {"on_each_member's_sign": {"agree": 1, "disagree": 0, "too_close_to_tell": 1}, "on_each_pair's_order": {"agree": 1, "disagree": 0}, "mean_difference": -0.125, "mean_absolute_difference_as_percent_of_the_mean_size": 51.0, "mean_absolute_difference_in_changes_between_members_as_percent_of_their_mean_size": 2.3}, "RPBE against r²SCAN+rVV10": {"on_each_member's_sign": {"agree": 1, "disagree": 0, "too_close_to_tell": 1}, "on_each_pair's_order": {"agree": 1, "disagree": 0}, "mean_difference": -0.445, "mean_absolute_difference_as_percent_of_the_mean_size": 181.6, "mean_absolute_difference_in_changes_between_members_as_percent_of_their_mean_size": 20.9}}}]}